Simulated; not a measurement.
{"formula": "PdAuSn4", "space_group": "P4/mmm", "property": "Mössbauer parameters", "of": {"nucleus": "197Au"}, "method": {"name": "r²SCAN", "program": "dft", "known_error": "Those of linear gold(I) were 11 to 38% too small, and those of square-planar gold(III) up to 1.9 mm/s off, most of all where the measured one is near zero."}, "notes": ["Spin–orbit coupling is left out, which can move the gradients at and beside Au and Sn. In our tests it moved some heavy elements' by next to nothing, and Bi's in Bi₂Se₃ by over half.", "The line was fitted to shifts from −1.47 to +2.45 mm/s, so one outside that range may be further off.", "The remaining notes are on the crystal's structure and ground state.", "r²SCAN puts grey tin, the reference for Sn, about 0.1 eV per atom too far below white tin, the metal (against the real difference in Mehl et al., arXiv:2010.07168). So a metal's formation energy can be about 0.1 eV too high for each Sn atom, as our fit to measured intermetallics also finds, with a wide scatter. That changes its energy above the hull only where elemental Sn is a competing phase."], "caution": "Some of these results are doubtful; see the notes after them.", "structure": {"cell": {"a": 4.664, "c": 6.642}, "sites": [["Pd", "1a", 0, 0, 0], ["Au", "1d", 0.5, 0.5, 0.5], ["Sn", "4i", 0, 0.5, 0.2417]], "relaxed_in": "r²SCAN", "starting_structure": "a calculated one from the Alexandria database"}, "values": {"sites": {"Au": {"isomer_shift_mm_per_s": null, "quadrupole_splitting_mm_per_s": -0.05}}}, "ground_state": {"method": "r²SCAN", "program": "dft", "energy_above_hull_meV_per_atom": 34, "magnetic_order": "none"}, "notes_on_the_results": {"notes": ["The parameters are for atoms at rest. Velocities are for the γ ray of 77.3 keV. The splitting has the sign of eQVzz, for the ground level's tabulated quadrupole moment Q of +547 mb (Stone, IAEA, INDC(NDS)-0833, 2021).", "At Au the isomer shift comes out as +2.59 mm/s.", "At Au, a coarser mesh of k-points changes the quadrupole splitting by 0.03 mm/s.", "So its gradient, in 10²¹ V/m², isn't given as a value: Vzz = −0.51 along c and η = 0.", "By Löwdin's projections in the DFT code, Au's d orbitals hold 9.59 electrons, and dxy + dx²−y² − (dxz + dyz)/2 − dz² is +0.01, with z along the axis of Vzz. These counts move charge from anions to cations, so they compare only between sites with like neighbours, and to about 0.03 electron. A positive imbalance makes Vzz more positive, but uneven p orbitals, which aren't counted, often outweigh it.", "The isomer shift is against a source in Pt, from the density at the nucleus by a straight line that is fitted to the measured shifts of 12 sites. It misses those by nearly a fifth of their range, so the shift isn't given as a value."]}, "run_times": {"this_property": ["r²SCAN single point with electric field gradients (6 atoms, 2,704 k-points): 56 s on 4 vCPUs (Intel Xeon).", "r²SCAN single point with electric field gradients on a coarser k-mesh as a check (6 atoms, 1,280 k-points): 32 s on 4 vCPUs (Intel Xeon).", "r²SCAN single point (6 atoms, 640 k-points): 16 s on 4 vCPUs (AMD EPYC).", "Together these used 6.9 vCPU-minutes."]}}